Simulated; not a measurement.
{"fragment": "CH2CNCH", "formula": "C3H3N", "face": "RuAl(100)", "about": "Part of a network of reactions for the thermal atomic layer deposition of RuAl on itself. The slab was cut from the crystal at rev-vdW-DF2's lattice (a = 2.993 Å), and is 8.8 Å thick, with its lowest 57% of atoms held and Al outermost. In rev-vdW-DF2 it had the lowest surface energy of 8 endings of 5 low-index faces that aren't polar, each in its smallest cell, at chemical potentials midway between those of the film's equilibria with its two neighbouring solids. In rev-vdW-DF2's tests of this slab with Cl, CO and an adatom, a finer k-mesh than the energies' moved an energy of adsorption by up to 0.02 eV (0.9%), a wider cell (where the site was the same) by 0.02 eV (0.9%), and more held layers by 0.02 eV (1.2%), where the percentages are of those energies' mean size.", "method": "Plane-wave PAW DFT. rev-vdW-DF2 made the structures and vibrations, from starts that learned potentials proposed, and r²SCAN+rVV10, optB88-vdW and RPBE are single points on those structures. optB88-vdW is close kin to rev-vdW-DF2, so their agreement shows little, and RPBE has no dispersion, so it binds large fragments too weakly. A star marks what is adsorbed. Each fragment is alone in its cell on a clean face, where a film that grows is crowded and rough. Energies are electronic, with no zero-point energy unless they say so. The slab is Al48Ru36, with its lowest 48 atoms held, in a cell of 1.07 nm² by 25 Å, with a dipole correction. Its k-mesh is 2×2 shifted for structures and 3×3 for energies, which are extrapolated from a Gaussian smearing of 0.2 eV. Each energy had a search for lower electronic states. rev-vdW-DF2's also tested for a magnet, and the other methods have spin only where it found one. Free molecules and solids were relaxed in rev-vdW-DF2 too, in cells and meshes of their own, and each method has one cutoff for them and the slab. Atoms count as bonded within 1.22 times the sum of their covalent radii plus 0.1 Å, and hollows of different stacking aren't told apart. Wavenumbers are with the slab held still, so by the reduced mass the stretch of a bond to one of its atoms is too low, by up to about half where that atom is much the lighter.", "search": "The learned potential PET-MAD relaxed 112 starts, which were made by docking it at random sites. It then tried 64 changes to the lowest. Another learned potential relaxed 144 more starts. DFT relaxed 5 of the proposed structures.", "known_errors": ["Against 9 binding energies of H, O and small molecules on Ru, Rh and Ir, derived from measurements, the mean absolute error was 0.33 eV (29% of the mean size) in rev-vdW-DF2, 0.49 (43%) in r²SCAN+rVV10, 0.33 (29%) in optB88-vdW and 0.29 (25%) in RPBE. In rev-vdW-DF2, all of them were too strong. RPBE's error is mostly that of NH₃ and two alkanes, which it binds too weakly or not at all. In rev-vdW-DF2, 7 differences between them of over 0.2 eV (0.61 on average) were 25% off, and 100% had the right sign. So rev-vdW-DF2 missed our pass mark (0.2 eV and 25%, with differences under 50% off and 85% right in sign). Trends between faces are barely tested. No measured case had a halogen, a precursor or a large ligand, or was on Mo or a compound.", "A random 75 early fragments were searched again, about three times as hard and from another seed. In rev-vdW-DF2 that found a state over 0.1 eV lower (3% of a mean formation energy) in 6 of them, by at most 0.8 eV. The larger ones among them had had about 50 to 65 starts on PET-MAD, where later ones have 112."], "first_starts_that_became_something_else_on_PET-MAD": {"cyclo[C(CH2)CHN]*": 2}, "formation_energy_eV": {"reaction": "3 CH4(g) + NH3(g) → CH2CNCH* + 6 H2(g)", "rev-vdW-DF2": 4.22, "r²SCAN+rVV10": 5.03, "optB88-vdW": 4.02, "RPBE": 5.17, "range": "1.15 eV, 25% of their mean size (1.01 eV without RPBE)", "signs": "agree"}, "in_rev-vdW-DF2": {"bonded": "C to 1 Al (×3)", "bonds_to_the_slab_Å": {"C1–Al(s)": [2.03], "C4–Al(s)": [2.09], "C5–Al(s)": [2.09]}, "own_bonds_Å": {"C1–H2": 1.1, "C1–N3": 1.28, "N3–C4": 1.28, "C4–C5": 1.46, "C5–H6": 1.1, "C5–H7": 1.1}, "bader_charge_e": -1.74, "bader_charges_e": {"C1": 0.04, "H2": 0.02, "N3": -1.35, "C4": 0.08, "C5": -0.53, "H6": -0.0, "H7": -0.01}, "work_function_eV": {"clean": 3.36, "with_it": 3.81}, "largest_move_of_a_slab_atom_Å": 0.24, "poses_and_their_eV_above_it_on_the_structures_mesh": [["C to 1 Al (×3)", 0.0], ["C to 1 Al (×2); C to 2 Al", 0.27], ["C to 1 Al (×2); N to 1 Al", 0.32], ["C to 2 Al; N to 1 Al; C to 1 Al (×2)", 0.47]], "structure_Å": "C1 0.00 0.00 2.19; H2 0.01 0.80 2.96; N3 0.65 -1.06 2.48; C4 1.27 -2.08 2.00; C5 0.88 -3.48 2.22; H6 0.06 -3.61 2.95; H7 1.74 -4.12 2.47; Al(s) -0.42 0.14 0.21; Al(s) 2.16 -1.59 0.18; Al(s) 0.48 -3.97 0.23"}, "run_times": ["a search for a fragment's poses with the learned potential PET-MAD (91 atoms): 582 s on 16 vCPUs (Intel Xeon).", "relaxations with a learned potential, and not DFT (91 atoms): 22 s on one shared H100.", "rev-vdW-DF2 relaxation of a slab, 6 runs (84 to 91 atoms): 28 to 420 s each on 16 vCPUs (AMD EPYC, Intel Xeon).", "rev-vdW-DF2 single point on a slab, with a search for lower electronic states, 3 runs (84 to 91 atoms): 19 to 638 s each on 16 vCPUs (AMD EPYC, Intel Xeon).", "r²SCAN+rVV10 single point on a slab, with a search for lower electronic states, 2 runs (84 to 91 atoms): 89 to 102 s each on 16 vCPUs (AMD EPYC).", "optB88-vdW single point on a slab, with a search for lower electronic states, 2 runs (84 to 91 atoms): 39 to 42 s each on 16 vCPUs (AMD EPYC).", "RPBE single point on a slab, with a search for lower electronic states, 2 runs (84 to 91 atoms): 21 to 37 s each on 16 vCPUs (AMD EPYC).", "rev-vdW-DF2 force constants of an adsorbate by finite differences in the DFT code, 2 runs (91 atoms): 237 to 290 s each on 16 vCPUs (AMD EPYC)."]}